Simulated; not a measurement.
{"formula": "BaAgCuF6", "space_group": "P312", "property": "lattice thermal conductivity", "of": {"temperature_K": 300}, "method": {"name": "harmonic phonons by finite displacements in r²SCAN", "program": "Our DFT code for the forces and phonopy 4.13 for the interpolation, with our own scripts for the force constants and sums", "known_error": "In our tests of r²SCAN, 11 of 136 crystals with a measured structure had an imaginary mode, and in 7 crystals whose lowest mode was at 20i to 73i cm⁻¹, VASP's lay within 9 cm⁻¹ of it."}, "notes": ["The remaining notes are on the crystal's structure and ground state.", "r²SCAN can choose the wrong magnetic order, or give one to a crystal that really has none."], "caution": "Some of these results are doubtful; see the notes after them.", "values": {"conductivity_W_per_m_K": null}, "structure": {"cell": {"a": 5.765, "c": 5.201}, "sites": [["Ag", "1a", 0, 0, 0], ["Ba", "1d", "1/3", "2/3", 0.5], ["Cu", "1e", "2/3", "1/3", 0], ["F", "6l", 0.3899, 0.0623, 0.7923]], "relaxed_in": "r²SCAN", "starting_structure": "a calculated one from the Alexandria database"}, "ground_state": {"method": "r²SCAN", "program": "our DFT code", "energy_above_hull_meV_per_atom": 61, "magnetic_order": "ferromagnetic", "kind_of_order_is_decided_in_this_method": false}, "notes_on_the_results": {"notes": ["Those differ slightly, which adds to the error of any difference between the runs, and can by itself fail a check.", "No conductivity was calculated, since the Boltzmann equation needs every phonon to be real.", "There are imaginary modes at 3 of the 4 wavevectors that were calculated. The lowest calculated mode is 39i cm⁻¹ at Γ. It has 61% of its kinetic energy on F, 19% on Ag and 11% on Cu. F moves furthest. So the crystal would distort at 0 K, unless zero-point motion prevents it. Heat can make such a structure stable, which harmonic phonons can't show.", "The remaining notes are on the crystal's structure and ground state.", "The magnetic order is undecided, since the lowest states are too close to rank with confidence.", "The gap depends on the order: in r²SCAN and on the same k-points, another state, with opposed spins and no net moment, has a gap that is 0.06 eV wider.", "Without a U, the gap in r²SCAN of a compound with moments on an open d shell can be several times too narrow."]}, "run_times": {"this_property": ["Our DFT code, r²SCAN single point, 47 runs (spin-polarised): from 29 s (9 atoms, 432 k-points) to 3.4 min (18 atoms, 216 k-points) on 16 vCPUs, summing to 47 min.", "Our DFT code, PBEsol+U single point (9 atoms, 80 k-points, spin-polarised): 13 s on 4 vCPUs (AMD EPYC).", "Our DFT code, PBEsol+U search for the lowest filling of the orbitals, 3 runs (9 atoms, 3×3×3 k-mesh, spin-polarised, light settings): 7 s to 1.7 min each on 4 vCPUs (AMD EPYC), summing to 2.2 min.", "Our DFT code, PBEsol+U single point, 10 runs (9 atoms, spin-polarised): from 7 s (32 k-points, light settings) to 33 s (256 k-points) on 4 vCPUs (AMD EPYC), summing to 2.5 min.", "Our DFT code, PBEsol+U relaxation, 3 runs (9 atoms, spin-polarised): from 12 s (135 k-points, 2 steps) to 42 s (7×7×7 k-mesh, 10 steps) on 16 vCPUs (AMD EPYC), summing to 72 s.", "Our DFT code, PBEsol+U single point with band energies (9 atoms, 256 k-points, bands at 258 k-points, spin-polarised): 31 s on 16 vCPUs (AMD EPYC).", "Our DFT code, PBEsol+U single point with band energies (9 atoms, 256 k-points, bands at 39 k-points, spin-polarised): 40 s on 4 vCPUs (AMD EPYC).", "Our DFT code, PBEsol+U DFPT permittivity and Born charges with their ground state (9 atoms, 160 k-points, further k-points of its own for the field's response, spin-polarised): 40 s on 16 vCPUs (AMD EPYC).", "phonopy, phonon spectrum and thermal properties from given force constants (9 atoms): 3 s on 4 vCPUs (AMD EPYC).", "phonopy, phonon density of states from given force constants (9 atoms): 2 s on 4 vCPUs (AMD EPYC).", "Together these used 14 vCPU-hours."]}}